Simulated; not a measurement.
{"step": "Ta(CH3O)3* → Ta(CH3O)2* + CH3O*", "face": "ε-TaN(10-11)", "about": "Part of a network of reactions for the thermal atomic layer deposition of TaN on itself. The slab was cut from the crystal at rev-vdW-DF2's lattice (a = 5.210, c = 2.913 Å), and is 9.2 Å thick, with its lowest 58% of atoms held and N outermost. In rev-vdW-DF2 it had the lowest surface energy of 12 endings with the film's own formula, of 4 low-index faces that aren't polar, each in its smallest cell. In rev-vdW-DF2's tests of this slab with Cl, CO and an adatom, a finer k-mesh than the energies' moved an energy of adsorption by up to 0.02 eV (0.7%), a wider cell (where the site was the same) by 0.006 eV (0.3%), and more held layers by 0.03 eV (1.1%), where the percentages are of those energies' mean size. Vibrations are taken on a rigid slab, so by the reduced mass the stretch of a bond to one of its N, other than H's, can be a quarter or more too low. The film is taken to be this form of the crystal, though it may grow in another, or be amorphous.", "method": "Plane-wave PAW DFT in our DFT code. rev-vdW-DF2 made the structures and vibrations, from starts that learned potentials proposed, and r²SCAN+rVV10, optB88-vdW and RPBE are single points on those structures. optB88-vdW is close kin to rev-vdW-DF2, so their agreement shows little, and RPBE has no dispersion, so it binds large fragments too weakly. A star marks what is adsorbed. Each fragment is alone in its cell on a clean face, where a film that grows is crowded and rough. Energies are electronic, with no zero-point energy unless they say so. The slab is Ta48N48, with its lowest 56 atoms held, in a cell of 1.12 nm² by 27.5 Å, with a dipole correction. Its k-mesh is 2×2 shifted for structures and 3×3 shifted for energies, which are extrapolated from a Gaussian smearing of 0.2 eV. Each energy had a search for lower electronic states. rev-vdW-DF2's also tested for a magnet, and the other methods have spin only where it found one. Wavenumbers are with the slab held still, so by the reduced mass the stretch of a bond to one of its atoms is too low, by up to about half where that atom is much the lighter. Reactants and products are each at their lowest found, and apart, from runs that aren't among those timed here. Atoms count as bonded within 1.22 times the sum of their covalent radii plus 0.1 Å, and hollows of different stacking aren't told apart.", "search": "The learned potential PET-MAD began 18 scans and 40 guesses with the bonds half made, and refined the lowest, which it also tried at 24 other places. Another learned potential climbed from 32 copies of the lowest tops. DFT tried 3 of the lowest paths, and a lower one may exist. Moves between sites and conformers are taken to be faster than the step. One calculator jumped between all these structures, which is the likely cause of any warning on its trajectory's energy.", "known_errors": ["Against 15 barriers of small molecules on Ru, Rh, Ir and NiAl, derived from measurements (three are those of functionals that match molecular beams, one of them RPBE), the mean absolute error was 0.41 eV (46% of the mean size) in rev-vdW-DF2, 0.50 (55%) in r²SCAN+rVV10, 0.35 (39%) in optB88-vdW and 0.16 (18%) in RPBE. On average rev-vdW-DF2 put the 7 from the gas 0.56 eV (77%) too low, the 5 splittings on the surface 0.29 eV (31%) too low and the 3 recombinations 0.28 eV (22%) too high. In rev-vdW-DF2, 29 differences between them of over 0.2 eV (0.87 on average) were 58% off, and 86% had the right sign. So rev-vdW-DF2 missed our pass mark (0.2 eV and 25%, with differences under 50% off and 85% right in sign). RPBE met it. Trends between faces are barely tested. No measured case had a halogen, a precursor or a large ligand, or was on Mo or a silicide.", "In all 26 whole reactions that were checked against tabulated enthalpies (of metal halides, carbonyls and RuO₄), all four methods put the way from the gaseous precursor to the film too far uphill, by a mean 1.6 to 1.9 eV a molecule (47% to 57% of the mean size). Their spread doesn't show this error, and how it's shared among the steps is unknown.", "A random 162 steps were searched again on PET-MAD alone, about three times as hard and from another seed. In rev-vdW-DF2 its top was over 0.1 eV lower (about 14% of a typical barrier) in 24, and that much higher in 11. Only 10 of the lower ones were converged saddles that lead to the products, and those were at most 0.5 eV lower.", "As a test of the program alone, VASP made r²SCAN+rVV10 single points on the same structures for 1099 steps of smaller fragments without spin. Its barriers differed from our DFT code's by a mean 0.004 eV (0.6% of their mean size), and by at most 0.03."], "outcome": "The top is a saddle that was converged on DFT's forces, with a negative curvature along its mode. DFT relaxations from its two sides gave the structures before and after it. Those could stop at 0.05 eV/Å, so either may be a shelf and no true minimum.", "top_above_the_reactants_eV": {"rev-vdW-DF2": 0.55, "r²SCAN+rVV10": 0.52, "optB88-vdW": 0.61, "RPBE": 0.44, "range": "0.17 eV, 32% of their mean size (0.09 eV without RPBE)"}, "reaction_energy_eV": {"rev-vdW-DF2": -0.47, "r²SCAN+rVV10": -0.5, "optB88-vdW": -0.39, "RPBE": -0.51, "range": "0.12 eV, 26% of their mean size (0.11 eV without RPBE)", "signs": "agree"}, "rates": {"about": "By transition-state theory, at kT/h over the highest in free energy of the top and the two sides, with no tunnelling, diffusion or count of equivalent paths. Where two fragments meet, a constant is per site, and is to be multiplied by both coverages. The adsorbate's atoms vibrate harmonically on a rigid slab, with imaginary modes and those under 50 cm⁻¹ raised to that, which understates the entropy of what is loosely bound.", "°C": [200, 300, 400], "forward": {"rev-vdW-DF2_zero_point_change_to_the_top_eV": 0.0, "rev-vdW-DF2_prefactor_over_the_top_at_300_°C_per_s": "7.4e+12", "log10_rate_constant_per_s": {"rev-vdW-DF2": [7.0, 8.0, 8.7], "r²SCAN+rVV10": [7.3, 8.3, 9.0], "optB88-vdW": [6.4, 7.5, 8.4], "RPBE": [8.1, 9.0, 9.6], "range": [1.7, 1.5, 1.2], "range_without_RPBE": [0.9, 0.8, 0.6]}}, "backward": {"rev-vdW-DF2_zero_point_change_to_the_top_eV": -0.03, "rev-vdW-DF2_prefactor_over_the_top_at_300_°C_per_s": "3.5e+12", "log10_rate_constant_per_s": {"rev-vdW-DF2": [1.9, 3.8, 5.1], "r²SCAN+rVV10": [1.9, 3.7, 5.1], "optB88-vdW": [2.2, 4.0, 5.3], "RPBE": [2.7, 4.4, 5.6], "range": [0.8, 0.7, 0.5], "range_without_RPBE": [0.3, 0.3, 0.2]}}}, "in_rev-vdW-DF2": {"apart": {"Ta(CH3O)3*": "Ta to 1 N and 4 Ta; O to 1 Ta (×2)", "Ta(CH3O)2*": "Ta to 2 N and 4 Ta; O to 1 Ta", "CH3O*": "O to 2 Ta"}, "along_the_path": {"before": {"eV_against_the_top_on_the_structures_mesh": -0.53, "parting_Ta1–O11_Å": 2.11, "bonded": "Ta to 2 N and 4 Ta; O to 1 Ta (×2)"}, "top": {"eV_against_the_top_on_the_structures_mesh": 0.0, "parting_Ta1–O11_Å": 3.0, "bonded": "Ta to 2 N and 4 Ta; O to 1 Ta (×2)"}, "after": {"eV_against_the_top_on_the_structures_mesh": -0.98, "parting_Ta1–O11_Å": 4.37, "bonded": "Ta to 2 N and 4 Ta; O to 2 Ta; O to 1 Ta"}}, "at_the_top": {"bonds_to_the_slab_Å": {"Ta1–N(s)": [1.98, 2.1], "Ta1–Ta(s)": [2.84, 3.05, 3.09, 3.38], "O11–Ta(s)": [1.99], "O16–Ta(s)": [2.06]}, "own_bonds_Å": {"Ta1–O6": 1.9, "C2–O6": 1.4, "C7–O11": 1.42, "Ta1–O16": 2.11, "C12–O16": 1.43}, "bader_charge_e": 0.05, "bader_charges_e": {"Ta1": 1.87, "C2": 0.55, "O6": -1.16, "C7": 0.5, "O11": -1.14, "C12": 0.49, "O16": -1.19}, "work_function_eV": {"clean": 4.28, "with_it": 3.31}, "d_band_centre_of_the_bonded_atoms_when_clean_eV": 0.95, "largest_move_of_a_slab_atom_Å": 0.18, "wavenumbers_cm-1": "115i 37 50 66 86 89 102 112 125 138 156 165 183 193 201 211 289 369 423 450 481 1004 1028 1118 1120 1133 1135 1140 1147 1149 1397 1411 1427 1429 1429 1437 1437 1441 1445 2886 2904 2936 2949 2966 2968 2974 3013 3022", "structure_Å": "Ta1 0.00 0.00 1.06; C2 -1.13 0.16 4.11; H3 -1.72 1.09 4.04; H4 -1.81 -0.67 4.39; H5 -0.38 0.28 4.91; O6 -0.51 -0.11 2.89; C7 0.57 3.52 2.34; H8 1.37 4.21 2.65; H9 0.41 2.79 3.16; H10 -0.36 4.09 2.18; O11 0.95 2.84 1.16; C12 2.72 0.83 2.61; H13 2.97 1.88 2.40; H14 2.05 0.77 3.49; H15 3.64 0.26 2.80; O16 2.06 0.25 1.48; Ta(s) -1.60 0.27 -1.27; Ta(s) 0.32 2.85 -0.74; Ta(s) 0.38 -2.40 -0.85; N(s) 0.51 0.78 -0.82; Ta(s) 2.63 0.12 -0.49; N(s) -1.16 -1.32 0.15"}}, "run_times": ["a search for a fragment's poses with the learned potential PET-MAD (112 atoms): 1,811 s on 16 vCPUs (Intel Xeon).", "a search for a step's saddles with the learned potential PET-MAD (112 atoms): 817 s on 16 vCPUs (Intel Xeon).", "rev-vdW-DF2 search for a saddle and its ends in our DFT code, with the learned potential PET-MAD choosing the steps, 2 runs (112 atoms): 3,364 to 3,516 s each on 16 vCPUs (Intel Xeon).", "rev-vdW-DF2 relaxation of a slab in our DFT code (96 atoms): 72 s on 16 vCPUs (AMD EPYC).", "rev-vdW-DF2 single point on a slab in our DFT code, with a search for lower electronic states, 3 runs (96 to 112 atoms): 88 to 1,352 s each on 16 vCPUs (AMD EPYC, Intel Xeon).", "r²SCAN+rVV10 single point on a slab in our DFT code, with a search for lower electronic states, 2 runs (96 to 112 atoms): 280 to 607 s each on 16 vCPUs (AMD EPYC).", "optB88-vdW single point on a slab in our DFT code, with a search for lower electronic states, 2 runs (96 to 112 atoms): 127 to 135 s each on 16 vCPUs (AMD EPYC, Intel Xeon).", "RPBE single point on a slab in our DFT code, with a search for lower electronic states, 2 runs (96 to 112 atoms): 103 to 185 s each on 16 vCPUs (AMD EPYC, Intel Xeon).", "searches for saddles and their ends with a learned potential, and not DFT (112 atoms): 41 s on one shared H100.", "rev-vdW-DF2 force constants of an adsorbate by finite differences in our DFT code, 3 runs (112 atoms): 1,535 to 2,613 s each on 16 vCPUs (AMD EPYC, Intel Xeon)."]}